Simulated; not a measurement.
{"formula": "Rb2TeSe2", "space_group": "Cmc2_1", "property": "Seebeck coefficient against doping and temperature", "of": {"carriers": "electrons"}, "method": {"name": "Boltzmann equation at a constant relaxation time, on HSE06's bands with spin–orbit coupling, as our own script fitted them to its levels and r²SCAN's", "program": "The DFT code and BoltzTraP2 26.3.1", "known_error": "In our tests on 16 doped crystals with gaps under 1 eV in r²SCAN, it missed 66 measured coefficients by 20 μV/K in the median, and nine in ten by under 70."}, "notes": ["BoltzTraP2 interpolated the bands from 425 k-points that symmetry leaves distinct, and misses further points near the edges by about 1 meV.", "Each mass is that of one parabolic band with as many electrons and the same conductivity or Seebeck coefficient.", "While one sign of carrier conducts, the coefficient depends on how the relaxation time changes with energy, and not on its length. The second set of values has scattering in proportion to the density of states, which in doped crystals missed measurements by more, nearly always falling short, and sometimes had the wrong sign.", "The highest power factor is sought among the dopings of 10¹⁷ to 10²¹ per cm³ that give the coefficient the carriers' own sign, and leave the Fermi level within 0.5 eV of the gap.", "Doping only moves the Fermi level in the static crystal's bands, which is crude at 10²¹ per cm³. Phonon drag and polarons are left out, and whether the crystal can be so doped or so heated isn't calculated.", "The remaining notes are on the crystal's structure and ground state.", "Without spin–orbit coupling, a narrow gap in r²SCAN+rVV10 of a compound of Sb, Te, Hg or Tl can be too wide as well as too narrow."], "caution": "Some of these results are doubtful; see the notes after them.", "values": {"net_doping_per_cm3": [1e+18, 1e+19, 1e+20, 1e+21], "seebeck_coefficient_microvolt_per_K": {"300 K": [-508, -311, -124, -19], "600 K": [-577, -379, -184, -44], "900 K": [-618, -420, -224, -73]}, "seebeck_coefficient_with_scattering_by_density_of_states_microvolt_per_K": {"300 K": [-471, -276, -104, 2], "600 K": [-550, -352, -161, -3], "900 K": [-588, -390, -194, -17]}, "seebeck_coefficient_by_axis_microvolt_per_K": {"a": {"300 K": [-513, -315, -125, -16], "600 K": [-578, -379, -183, -38], "900 K": [-615, -417, -221, -64]}, "b": {"300 K": [-448, -250, -57, -40], "600 K": [-507, -309, -115, -106], "900 K": [-542, -363, -176, -162]}, "c": {"300 K": [-501, -305, -123, -23], "600 K": [-577, -380, -186, -53], "900 K": [-622, -425, -230, -85]}}, "conductivity_over_relaxation_time_1e18_per_ohm_m_s": {"300 K": [0.061, 0.61, 6.1, 42], "600 K": [0.059, 0.59, 5.8, 41], "900 K": [0.055, 0.55, 5.4, 40]}, "conductivity_over_relaxation_time_by_axis_1e18_per_ohm_m_s": {"a": {"300 K": [0.11, 1.1, 12, 74], "600 K": [0.11, 1.1, 11, 73], "900 K": [0.1, 1.0, 10, 70]}, "b": {"300 K": [0.0017, 0.016, 0.1, 0.23], "600 K": [0.00097, 0.0094, 0.07, 0.27], "900 K": [0.00067, 0.0065, 0.054, 0.34]}, "c": {"300 K": [0.069, 0.69, 6.6, 50], "600 K": [0.065, 0.65, 6.3, 50], "900 K": [0.061, 0.61, 6.0, 50]}}, "undoped_seebeck_coefficient_microvolt_per_K": {"900 K": -557}, "undoped_seebeck_coefficient_with_scattering_by_density_of_states_microvolt_per_K": {"900 K": -776}, "undoped_seebeck_coefficient_by_axis_microvolt_per_K": {"a": {"900 K": -670}, "b": {"900 K": 848}, "c": {"900 K": -535}}, "undoped_conductivity_over_relaxation_time_1e18_per_ohm_m_s": {"900 K": 0.002}, "undoped_conductivity_over_relaxation_time_by_axis_1e18_per_ohm_m_s": {"a": {"900 K": 0.0035}, "b": {"900 K": 0.00025}, "c": {"900 K": 0.0023}}, "undoped_carriers_of_each_sign_per_cm3": {"900 K": 3e+16}, "fermi_level_above_the_conduction_band_bottom_eV": {"300 K": [-0.09, -0.03, 0.06, 0.36], "600 K": [-0.23, -0.11, 0.03, 0.35], "900 K": [-0.39, -0.21, -0.01, 0.33]}, "conductivity_mass_in_electron_masses": {"300 K": [0.46, 0.46, 0.46, 0.68], "600 K": [0.48, 0.48, 0.49, 0.69], "900 K": [0.51, 0.51, 0.53, 0.7]}, "seebeck_mass_in_electron_masses": {"300 K": [1.1, 1.1, 1.0, 0.63], "600 K": [0.96, 0.95, 0.9, 0.74], "900 K": [0.88, 0.87, 0.85, 0.84]}, "highest_power_factor_over_relaxation_time_1e10_W_per_m_K2_s": {"300 K": 9.8, "600 K": 20, "900 K": 29}, "doping_at_that_power_factor_per_cm3": {"300 K": 7e+19, "600 K": 1e+20, "900 K": 2e+20}, "seebeck_coefficient_at_that_power_factor_microvolt_per_K": {"300 K": -156, "600 K": -168, "900 K": -168}, "gap_of_these_bands_eV": 1.41}, "structure": {"cell": {"a": 7.917, "b": 10.927, "c": 7.972}, "sites": [["Rb", "4a", 0, 0.0767, 0], ["Rb", "4a", 0, 0.3996, 0.2], ["Te", "4a", 0, 0.279, 0.6419], ["Se", "8b", 0.2544, 0.1609, 0.3386]], "relaxed_in": "r²SCAN+rVV10", "starting_structure": "a calculated one from the Materials Cloud three-dimensional crystals database, as copied in the data set Massive Atomic Diversity"}, "ground_state": {"method": "r²SCAN+rVV10", "program": "dft", "energy_above_hull_meV_per_atom": 0, "magnetic_order": "none"}, "notes_on_the_results": {"notes": ["The bands are r²SCAN's, corrected by a fit to HSE06's own levels at 38 k-points. Near the edges the fit misses a point that is left out of it by about 2 meV, on average.", "The bands have a gap of 1.41 eV, against a gap of 0.99 eV in r²SCAN with spin–orbit coupling.", "Within 0.3 eV of their bottom, the conduction bands have minima at the zone-boundary point k = (0, 1, 0) (one valley). Here k is in the reciprocal axes of the conventional cell. Valleys with a barrier of under 15 meV between them count as one.", "The undoped values hang on the gap, and the coefficient above all on the assumption that electrons and holes have the same relaxation time. At 900 K they hold only for a perfect crystal, since a real one's defects can outnumber so few carriers. At 300 and 600 K the gap is too wide for the sums to give them.", "The values without an axis are for grains of all orientations side by side. It can conduct under 5% as well along b as it does at best, so the coefficient there is of little use, and a few carriers of the other sign can set it."]}, "run_times": {"this_property": ["r²SCAN single point, 2 runs (10 atoms): 19 s (128 k-points) and 21 s (32 k-points) on 4 vCPUs (Intel Xeon).", "r²SCAN single point with band energies, 2 runs (10 atoms, 32 k-points): 10 s (bands at 53 k-points) and 10 s (bands at 40 k-points) on 16 vCPUs (Intel Xeon).", "r²SCAN+SOC single point with band energies, 9 runs (10 atoms, 32 k-points): from 16 s (bands at 8 k-points) to 66 s (bands at 76 k-points) on 16 vCPUs, summing to 5.8 min.", "Gaussian-process model of a hybrid's correction to the bands, 3 runs: 4 to 6 s each on 4 vCPUs (Intel Xeon), summing to 14 s.", "HSE06+SOC single point with band energies, 4 runs (10 atoms, 3×3×3 k-mesh, light settings): from 96 s (bands at 6 k-points) to 2.3 min (bands at 9 k-points) on 32 vCPUs (AMD EPYC), summing to 7.7 min.", "BoltzTraP2, band interpolation and Boltzmann transport (10 atoms, 12 bands, 425 irreducible k-points): 10 s on 4 vCPUs (Intel Xeon).", "BoltzTraP2, band interpolation and search for valleys (10 atoms, 12 bands, 425 irreducible k-points): 8 s on 4 vCPUs (Intel Xeon).", "Together these used 5.8 vCPU-hours."]}}